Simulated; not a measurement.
{"film": "amorphous GeO₂", "guest": "Pd", "charge": "+1", "method": "Plane-wave PAW DFT in our DFT code, at Γ, in fixed periodic cells with one added atom of the guest. Many starts were proposed by a learned potential, and r²SCAN found every structure here, with a cutoff of 330 eV, coarse grids and a held total spin. Energies are single points at those structures, with a free spin and the program's search for lower electronic states, in r²SCAN, r²SCAN+rVV10 and PBEsol at 570 eV, and in HSE06 and DD-PBE0 at 510 eV. (The cutoffs are smooth, and the program's warnings quote their upper ends, 10% higher.) Another method may prefer another site, spin or path than r²SCAN's. DD-PBE0 is PBE0 with 1/ε∞ of exact exchange, here 0.4. A full shell with a wide gap was tested for a magnetic state only in r²SCAN. There is no spin–orbit coupling, and no thermal or zero-point term. A cell's highest filled and lowest empty Kohn–Sham levels are given where they lie at the guest, shifted for its images, which can put them outside the gap.", "cells": "The film is modelled by 6 periodic cells, with no surface, which were chosen from 11 for a low energy and a wide gap. First the learned potential PET-MAD-S 1.6 quenched them from the melt at a median rate of about 60 K/ps, with springs to keep hot anions from pairing. r²SCAN, in an earlier build of our DFT code, then aged each by keeping whichever of over 100 local disturbances lowered it, and r²SCAN+rVV10 relaxed it to zero stress. This record uses 2 of them.", "check_against_measurements": "This film and charge haven't been checked. In the method's main check, which it missed, singly charged ions' barriers in SiO₂ and As₂Se₃ were about a quarter too low. Six looser comparisons were from 56% too low to 31% too high, and four disputed or doubtful measurements were missed by factors of 2 to 9.", "known_errors": "Cells' barriers scatter by a median 21% of their mean. A missed chain leaves a barrier too high, and a missed site too low. Searched twice as hard from another seed, 11 barriers under 2.8 eV moved by a mean of 7% (37% at worst). Higher ones are usually too high: 11 moved by a mean of 12% (39% at worst), mostly downwards. The RPA, at r²SCAN's structures, differed from 113 full shells' barriers by a mean of 4%, and VASP's r²SCAN from 14 barriers by 1%. In cells four times as large, 9 barriers at charge +1 moved by a mean of 1.4%, and 3 other saddles weren't found again. Real films have rarer and deeper traps, and other defects, than a few small cells do.", "film_alone": {"atoms_in_a_cell": {"Ge": 36, "O": 72}, "density_g_per_cm3": 3.45, "r²SCAN_permittivity_at_Γ_as_a_median_of_three_cells": {"static": 5.12, "optical": 2.5}, "gap_at_Γ_eV": {"r²SCAN": 4.08, "r²SCAN+rVV10": 4.04, "PBEsol": 3.39, "HSE06": 5.33, "DD-PBE0": 7.73}}, "definitions": "A cell's barrier is the highest top on the lowest chain of hops found that takes the guest from its lowest site to a site at least 10 Å away, and counts from the lowest site. The search, in r²SCAN, pulled the guest from the low sites in many directions, ran elastic bands between some of them, converged the saddles that mattered, and relaxed to both sides of each. The other methods were run only at the first site and r²SCAN's one or two highest tops, so they can miss their own highest. It's that atom's own barrier, with no field and no other defect. The charge is the whole cell's, and the barrier has no correction for its images. The film's strain energy is that of its atoms as they stand, with the guest taken away, over the untouched film. Its lasting change compares the last site with the first, each emptied and relaxed. Two of the film's atoms count as bonded up to 0.33 Å over their covalent radii's sum, unless both are Si, Ge, B or P and they share two or more N, O or C neighbours. A bond is listed as broken or made only if their distance also changes by over 0.5 Å, and a metal's contacts with metals, Si or Ge aren't listed.", "this_charge's_mean_energy_over_the_stablest_at_mid-gap_eV": {"r²SCAN": 0.0, "HSE06": 0.0}, "mean_barrier_eV": {"r²SCAN": 0.85, "r²SCAN+rVV10": 0.85, "PBEsol": 0.86, "HSE06": 0.84, "DD-PBE0": 0.81}, "methods_spread_percent_of_r²SCAN's": 6, "methods_agree_on_the_cells'_order": false, "rates": {"about": "log₁₀ of the rate a second of such a move, from each method's mean barrier, with an assumed prefactor of 10¹³ a second, no field, and the film and the charge unchanged. An error of 0.2 eV is 1.5 powers of ten at 400 °C.", "100 °C": {"r²SCAN": 1.5, "r²SCAN+rVV10": 1.5, "PBEsol": 1.4, "HSE06": 1.7, "DD-PBE0": 2.1, "r²SCAN's_slowest_and_fastest_cells": [1.1, 2.0]}, "400 °C": {"r²SCAN": 6.6, "r²SCAN+rVV10": 6.6, "PBEsol": 6.6, "HSE06": 6.7, "DD-PBE0": 6.9, "r²SCAN's_slowest_and_fastest_cells": [6.4, 6.9]}}, "by_cell": {"cell 1": {"search": "175 pulls and 9 bands met 69 sites and 21 converged saddles, in 5,278 force calls, of which the last 4,413 gained little or nothing.", "barrier_eV": {"r²SCAN": 0.82, "r²SCAN+rVV10": 0.79, "PBEsol": 0.67, "HSE06": 0.95, "DD-PBE0": 0.95}, "r²SCAN": {"lowest_site": {"film's_bonds_changed": "none", "neighbours_Å": "O 2.23, O 2.24, O 2.53, O 2.55", "guest's_Bader_charge_e": 0.69, "cell's_moment_μB": 1.0, "guest's_Hirshfeld_moment_μB": 0.85, "highest_filled_level": {"over_the_film's_valence_edge_eV": 1.48, "share_on_the_guest": 0.94}, "lowest_empty_level": {"over_the_film's_valence_edge_eV": 2.97, "share_on_the_guest": 0.77}, "film's_strain_energy_eV": 0.48, "atoms_within_3.6_Å_of_the_guest_xyz": "O -0.25 0.86 2.04; O 0.80 -1.23 -1.69; O -1.31 1.73 -1.30; O 1.19 -2.12 0.76; Ge 1.48 -2.68 -0.87; O 2.34 0.02 2.25; O 0.95 3.11 -0.72; Ge 1.28 1.21 2.93; Ge -0.13 2.82 -2.06; Ge -1.59 1.95 2.44; Ge 2.20 -1.72 2.17"}, "highest_top": {"distance_from_the_lowest_site_Å": 5.6, "film's_bonds_changed_since_then": "none", "neighbours_Å": "O 2.15, O 2.19, O 2.41", "guest's_Bader_charge_e": 0.64, "cell's_moment_μB": 1.0, "guest's_Hirshfeld_moment_μB": 0.8, "highest_filled_level": {"over_the_film's_valence_edge_eV": 1.15, "share_on_the_guest": 0.88}, "lowest_empty_level": {"over_the_film's_valence_edge_eV": 2.51, "share_on_the_guest": 0.77}, "film's_strain_energy_eV": 0.54, "atoms_within_3.6_Å_of_the_guest_xyz": "O -1.19 -1.41 1.10; O -1.80 0.54 -1.13; O 1.51 1.32 1.33; O -0.05 2.61 -0.54; Ge -0.95 1.90 -1.86; O 2.35 -0.52 -1.96; Ge 1.51 2.71 0.23; Ge -0.82 -1.06 2.82; Ge 2.20 -0.03 2.22; O 0.90 -1.01 2.86; O 0.12 1.14 -2.99; O 2.88 -1.01 0.98; Ge 1.01 -0.35 -3.06; O 0.07 -1.79 -2.78; Ge -2.38 -2.47 0.31; O -1.55 0.47 3.18; Ge -3.48 0.15 -0.79"}, "hops": [{"top_eV": 0.64, "neighbours_at_the_top_Å": "O 2.21, O 2.52, O 2.55", "next_site_eV": 0.05, "neighbours_there_Å": "O 2.17, O 2.27, O 2.46, O 2.48", "guest_moves_Å": 4.8, "film's_largest_move_Å": 0.4, "lesser_sites_passed": 4}, {"top_eV": 0.59, "top_is": "the highest point of a pull or a band, as no saddle converged", "neighbours_at_the_top_Å": "O 2.20, O 2.33, O 2.37, O 2.59", "next_site_eV": 0.04, "neighbours_there_Å": "O 2.15, O 2.16, O 2.45", "guest_moves_Å": 6.3, "film's_largest_move_Å": 0.2, "lesser_sites_passed": 5}, {"top_eV": 0.67, "top_is": "the highest point of a pull or a band, as no saddle converged", "neighbours_at_the_top_Å": "O 2.19, O 2.21, O 2.29, O 2.63", "next_site_eV": 0.11, "neighbours_there_Å": "O 2.25, O 2.27, O 2.36, O 2.53", "guest_moves_Å": 6.5, "film's_largest_move_Å": 0.3, "lesser_sites_passed": 6}, {"top_eV": 0.82, "neighbours_at_the_top_Å": "O 2.15, O 2.19, O 2.41", "next_site_eV": 0.13, "neighbours_there_Å": "O 2.17, O 2.23, O 2.51", "guest_moves_Å": 4.0, "film's_largest_move_Å": 0.3, "lesser_sites_passed": 1}, {"top_eV": 0.57, "neighbours_at_the_top_Å": "O 2.21, O 2.23, O 2.23, O 2.50", "next_site_eV": 0.05, "neighbours_there_Å": "O 2.17, O 2.27, O 2.46, O 2.48", "guest_moves_Å": 6.2, "film's_largest_move_Å": 0.3, "lesser_sites_passed": 4}, {"top_eV": 0.64, "neighbours_at_the_top_Å": "O 2.21, O 2.52, O 2.55", "next_site_eV": 0.36, "neighbours_there_Å": "O 2.23, O 2.31, O 2.52, O 2.58", "guest_moves_Å": 5.1, "film's_largest_move_Å": 0.3, "lesser_sites_passed": 2}], "film's_bonds_changed_at_the_end": "none", "lasting_change_in_the_film_eV": 0.0}}, "cell 2": {"search": "174 pulls and 14 bands met 67 sites and 19 converged saddles, in 4,566 force calls, of which the last 3,973 gained little or nothing.", "barrier_eV": {"r²SCAN": 0.88, "r²SCAN+rVV10": 0.91, "PBEsol": 1.05, "HSE06": 0.73, "DD-PBE0": 0.67}, "r²SCAN": {"lowest_site": {"film's_bonds_changed": "none", "neighbours_Å": "O 2.23, O 2.26, O 2.37, O 2.38", "guest's_Bader_charge_e": 0.67, "cell's_moment_μB": 1.0, "guest's_Hirshfeld_moment_μB": 0.82, "highest_filled_level": {"over_the_film's_valence_edge_eV": 1.5, "share_on_the_guest": 0.92}, "lowest_empty_level": {"over_the_film's_valence_edge_eV": 3.23, "share_on_the_guest": 0.62}, "film's_strain_energy_eV": 0.53, "atoms_within_3.6_Å_of_the_guest_xyz": "O 1.30 1.22 -1.35; O 1.68 0.52 1.41; O -2.03 -0.55 -1.07; O -1.26 -1.54 1.31; Ge -2.13 -2.06 -0.15; O 0.58 2.92 0.64; Ge 1.77 2.25 1.75; Ge 1.07 3.01 -1.04; Ge 2.11 -0.71 2.62; Ge 1.44 0.87 -3.09; O -1.13 -3.26 -0.91; O 0.57 -1.10 3.35"}, "highest_top": {"distance_from_the_lowest_site_Å": 7.0, "film's_bonds_changed_since_then": "none", "neighbours_Å": "O 2.18, Ge 2.90", "guest's_Bader_charge_e": 0.74, "cell's_moment_μB": 1.0, "guest's_Hirshfeld_moment_μB": 0.89, "highest_filled_level": {"over_the_film's_valence_edge_eV": 0.79, "share_on_the_guest": 0.92}, "lowest_empty_level": {"over_the_film's_valence_edge_eV": 1.94, "share_on_the_guest": 0.86}, "film's_strain_energy_eV": 0.42, "atoms_within_3.6_Å_of_the_guest_xyz": "O 0.11 0.62 2.09; O -0.75 1.30 -2.21; O -2.66 -0.03 -0.44; O -1.06 -1.42 -2.05; Ge -2.02 0.09 -2.09; O 1.53 2.51 -0.31; O 2.73 0.95 1.40; Ge -0.78 -0.46 3.19; Ge 1.54 1.61 2.52; O -0.49 -2.11 2.70"}, "hops": [{"top_eV": 0.51, "neighbours_at_the_top_Å": "O 2.15, O 2.21", "next_site_eV": 0.15, "neighbours_there_Å": "O 2.23, O 2.23, O 2.39, O 2.63", "guest_moves_Å": 3.0, "film's_largest_move_Å": 0.7}, {"top_eV": 0.74, "neighbours_at_the_top_Å": "O 2.19, O 2.29", "next_site_eV": 0.45, "neighbours_there_Å": "O 2.23, O 2.27, O 2.39", "guest_moves_Å": 3.6, "film's_largest_move_Å": 0.4, "lesser_sites_passed": 2}, {"top_eV": 0.88, "neighbours_at_the_top_Å": "O 2.18, Ge 2.90", "next_site_eV": 0.22, "neighbours_there_Å": "O 2.20, O 2.23, O 2.39, O 2.63", "guest_moves_Å": 3.0, "film's_largest_move_Å": 0.3, "lesser_sites_passed": 1}, {"top_eV": 0.38, "neighbours_at_the_top_Å": "O 2.20, O 2.43, O 2.53, O 2.54", "next_site_eV": 0.22, "neighbours_there_Å": "O 2.23, O 2.24, O 2.49, O 2.52", "guest_moves_Å": 1.3, "film's_largest_move_Å": 0.1}, {"top_eV": 0.46, "neighbours_at_the_top_Å": "O 2.23, O 2.37, O 2.47, O 2.64", "next_site_eV": 0.39, "neighbours_there_Å": "O 2.11, O 2.15, O 2.36, O 2.56", "guest_moves_Å": 2.5, "film's_largest_move_Å": 0.2, "lesser_sites_passed": 2}], "film's_bonds_changed_at_the_end": "none", "lasting_change_in_the_film_eV": 0.0}}}, "doubts": ["Some of these results are doubtful; see the notes after them."], "notes_on_the_results": {"doubts": ["In cell 1 a clearly lower chain also goes 10 Å, but was followed only as far as a shallow site, so the barrier may be too high."]}, "run_times": ["further relaxations at one charge, in r²SCAN at the searches' cutoff, in our DFT code, 2 runs (109 atoms): 130 to 132 s each on one H100.", "a stretch of the search for hops, in r²SCAN at the searches' cutoff, in our DFT code, 2 runs (109 atoms): 1,359 to 1,418 s each on one H100.", "bands that could complete a lower chain, in r²SCAN at the searches' cutoff, in our DFT code, 2 runs (109 atoms): 90 to 121 s each on one H100.", "single points in r²SCAN, with the search for lower states, in our DFT code, 6 runs (108 to 109 atoms): 327 to 1,819 s each on 8 vCPUs (AMD EPYC 9755).", "single points in r²SCAN, then r²SCAN+rVV10, then PBEsol, with the search for lower states, in our DFT code, 6 runs (109 atoms): 323 to 479 s each on 8 vCPUs (AMD EPYC 9755).", "single points in HSE06, then DD-PBE0, with the search for lower states, in our DFT code, 6 runs (109 atoms): 34 to 43 s each on one H100.", "relaxations of the film with the guest taken out, in r²SCAN at the searches' cutoff, in our DFT code, 2 runs (108 atoms): 195 to 259 s each on 4 vCPUs (AMD EPYC 9755)."]}